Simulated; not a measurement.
{"formula": "CdBeSe2", "space_group": "Cm", "property": "Seebeck coefficient against doping and temperature", "of": {"carriers": "electrons"}, "method": {"name": "Boltzmann equation at a constant relaxation time, on HSE06's bands with spin–orbit coupling, as our own script fitted them to its levels and r²SCAN's", "program": "The DFT code and BoltzTraP2 26.3.1", "known_error": "In our only tests with gaps over 1 eV in r²SCAN, on three oxides and TiCoSb, whose gaps reach 2.2 eV, it fell short of all 14 measured coefficients, typically by a third."}, "notes": ["BoltzTraP2 interpolated the bands from 424 k-points that symmetry leaves distinct, and misses further points near the edges by about 1 meV.", "Each mass is that of one parabolic band with as many electrons and the same conductivity or Seebeck coefficient.", "The values without an axis are for grains of all orientations side by side. In so low a symmetry the axes are the conductivity's principal ones, which are found anew at each doping and temperature.", "While one sign of carrier conducts, the coefficient depends on how the relaxation time changes with energy, and not on its length. The second set of values has scattering in proportion to the density of states, which in doped crystals missed measurements by more, nearly always falling short, and sometimes had the wrong sign.", "The highest power factor is sought among the dopings of 10¹⁷ to 10²¹ per cm³ that give the coefficient the carriers' own sign, and leave the Fermi level within 0.5 eV of the gap.", "Doping only moves the Fermi level in the static crystal's bands, which is crude at 10²¹ per cm³. Phonon drag and polarons are left out, and whether the crystal can be so doped or so heated isn't calculated.", "The remaining notes are on the crystal's structure and ground state.", "The gap in r²SCAN is typically 20 to 30% too narrow, by our tests."], "caution": "Some of these results are doubtful; see the notes after them.", "values": {"net_doping_per_cm3": [1e+18, 1e+19, 1e+20, 1e+21], "seebeck_coefficient_microvolt_per_K": {"300 K": [-276, -109, -29, null], "600 K": [-367, -181, -57, null], "900 K": [-423, -232, -85, null]}, "seebeck_coefficient_with_scattering_by_density_of_states_microvolt_per_K": {"300 K": [-226, -72, -8, null], "600 K": [-312, -131, -19, null], "900 K": [-363, -174, -32, null]}, "seebeck_coefficient_by_axis_microvolt_per_K": {"best conducting": {"300 K": [-277, -110, -30, null], "600 K": [-369, -184, -61, null], "900 K": [-426, -236, -91, null]}, "second": {"300 K": [-276, -108, -29, null], "600 K": [-366, -181, -58, null], "900 K": [-423, -232, -87, null]}, "third": {"300 K": [-275, -108, -26, null], "600 K": [-364, -179, -52, null], "900 K": [-418, -227, -75, null]}}, "conductivity_over_relaxation_time_1e18_per_ohm_m_s": {"300 K": [0.15, 1.4, 11, null], "600 K": [0.14, 1.3, 10, null], "900 K": [0.13, 1.3, 10, null]}, "conductivity_over_relaxation_time_by_axis_1e18_per_ohm_m_s": {"best conducting": {"300 K": [0.16, 1.6, 13, null], "600 K": [0.15, 1.5, 12, null], "900 K": [0.15, 1.4, 12, null]}, "second": {"300 K": [0.15, 1.4, 11, null], "600 K": [0.14, 1.4, 11, null], "900 K": [0.13, 1.3, 10, null]}, "third": {"300 K": [0.13, 1.2, 8.9, null], "600 K": [0.12, 1.2, 8.6, null], "900 K": [0.11, 1.1, 8.1, null]}}, "fermi_level_above_the_conduction_band_bottom_eV": {"300 K": [-0.01, 0.08, 0.36, null], "600 K": [-0.09, 0.06, 0.35, null], "900 K": [-0.19, 0.01, 0.33, null]}, "conductivity_mass_in_electron_masses": {"300 K": [0.19, 0.2, 0.26, null], "600 K": [0.2, 0.21, 0.27, null], "900 K": [0.22, 0.23, 0.28, null]}, "seebeck_mass_in_electron_masses": {"300 K": [0.18, 0.18, 0.21, null], "600 K": [0.19, 0.19, 0.21, null], "900 K": [0.19, 0.19, 0.21, null]}, "highest_power_factor_over_relaxation_time_1e10_W_per_m_K2_s": {"300 K": 1.7, "600 K": 4.6, "900 K": 8.2}, "doping_at_that_power_factor_per_cm3": {"300 K": 7e+18, "600 K": 2e+19, "900 K": 4e+19}, "seebeck_coefficient_at_that_power_factor_microvolt_per_K": {"300 K": -134, "600 K": -134, "900 K": -138}, "gap_of_these_bands_eV": 2.4}, "structure": {"cell": {"a": 13.064, "b": 3.915, "c": 7.059, "beta": 98.6}, "sites": [["Cd", "2a", 0, 0, 0], ["Cd", "2a", 0.2383, 0, 0.7205], ["Be", "2a", 0.4878, 0, 0.471], ["Be", "2a", 0.7481, 0, 0.2425], ["Se", "2a", 0.2039, 0, 0.0798], ["Se", "2a", 0.4415, 0, 0.7605], ["Se", "2a", 0.6611, 0, 0.4945], ["Se", "2a", 0.9221, 0, 0.3238]], "relaxed_in": "r²SCAN", "starting_structure": "a calculated one from the Alexandria database"}, "ground_state": {"method": "r²SCAN", "program": "dft", "energy_above_hull_meV_per_atom": 55, "magnetic_order": "none"}, "notes_on_the_results": {"notes": ["The bands are r²SCAN's, corrected by a fit to HSE06's own levels at 42 k-points. Near the edges the fit misses a point that is left out of it by about 1 meV, on average.", "The bands have a gap of 2.40 eV, against a gap of 1.97 eV in r²SCAN with spin–orbit coupling.", "Within 0.3 eV of their bottom, the conduction bands have minima at Γ (one valley).", "A null Seebeck coefficient at one doping is where the Fermi level would lie over 0.5 eV beyond the gap, which wasn't calculated."]}, "run_times": {"this_property": ["r²SCAN+SOC single point with band energies, 6 runs (8 atoms, 60 k-points): from 18 s (bands at 42 k-points) to 39 s (bands at 111 k-points) on 16 vCPUs (Intel Xeon), summing to 2.8 min.", "Gaussian-process model of a hybrid's correction to the bands, 3 runs: 3 to 4 s each on 4 vCPUs (AMD EPYC), summing to 10 s.", "HSE06+SOC single point with band energies, 2 runs (8 atoms, 30 k-points, light settings): 2.4 min (bands at 12 k-points) and 3.9 min (bands at 18 k-points) on 16 vCPUs (Intel Xeon).", "BoltzTraP2, band interpolation and Boltzmann transport (8 atoms, 12 bands, 424 irreducible k-points): 35 s on 4 vCPUs (AMD EPYC).", "BoltzTraP2, band interpolation and search for valleys (8 atoms, 12 bands, 424 irreducible k-points): 24 s on 4 vCPUs (AMD EPYC).", "Together these used 2.5 vCPU-hours."]}}